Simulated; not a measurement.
{"what": "Modifying a surface, as before an etch: OH replaced by F, on α-quartz SiO₂(10-10) with 7.6 vicinal silanols per nm²", "coverage": "7 exchanges in the cell, which is 5.3 per nm², or 7/5 for each (1×1) cell of the unreconstructed face", "series": "The coverage changes, through 1, 3, 7 and 10 in the cell.", "method": "Plane-wave PAW DFT in our DFT code, with a smooth cutoff centred on 570 eV, a Γ-centred 2×2 mesh, a dipole correction, and Gaussian smearing of 0.02 eV, extrapolated to zero. Slabs and gases were relaxed in r²SCAN+rVV10. RPBE, rev-vdW-DF2 and HSE06 are single points on the r²SCAN+rVV10 structures and lattice, and of those only rev-vdW-DF2 has dispersion. The cell keeps the untreated lattice, so a modified layer can be strained. Energies have no zero-point, thermal or spin–orbit terms, and none is a barrier. Each slab's energy had a search for lower electronic states, spin-polarised ones included (a lighter one in HSE06). Each gas is the lowest of a few shapes, in each functional's own lowest spin, which needn't be the measured ground state.", "starting_surface": "H₂₀O₇₀Si₃₀, over 130.8 Å². The slab was cut from the bulk crystal, with six planes of Si. Its lowest layers are held at the bulk's places, and their cut bonds are capped with OH. Its top was annealed with the learned potential PET-MAD-S 1.6, and r²SCAN+rVV10 then chose among several forms.", "search": "Basin hopping with short anneals, on the learned potentials PET-MAD-XS and PET-MAD-S (1.6), which have no spin, tried 5,989 structures, with the added atoms on the surface, in its bonds and beneath it. The lowest structures with other added elements were also tried here, first on a learned potential. The surface's own atoms could move, but none was added or lost beyond the exchange, which fixes only the net composition. A structure didn't count if a molecule had come off (but for a hydride that hydrogen bonds hold), if two like added atoms had bonded, if one lay among the held atoms, or if it stood over 6 Å above the starting top. DFT calculated 16 of them and relaxed 9, with PET-MAD-S choosing the optimiser's steps. The lowest in this cell needn't be the real surface's form, nor one that it can reach.", "known_errors": "This surface's values haven't been checked against measurements. On elemental metals, r²SCAN+rVV10 overbound 14 measured adatoms by a mean 12% of their bonds (0.41 eV), and RPBE erred by 5%. Against nine measured enthalpies of reactions among main-group gases, the bare electronic energies were off by a mean 2% (0.16 eV) in r²SCAN+rVV10, 8% in RPBE, 5% in rev-vdW-DF2 and 2% in HSE06. Against four of tungsten's fluorides, which also lack spin–orbit coupling, r²SCAN+rVV10 overbound by a mean 7% (0.9 eV). Removal energies haven't been checked against measurements, and aren't etch rates. They can jump by several eV between coverages, with how well the hole heals. Of about 1,600 whose remaining atoms another calculation also reached, a fifth were over 10% lower with the rest in its lowest known form. RPBE's removal energies can be far below the others'. In one test each on Si, TiN and HfO₂, relaxing the slabs in RPBE at its own volume raised them by 1, 5 and 19% (up to 0.65 eV), which closed under a fifth of that difference. A second search, twice as hard and from another seed, ended over 0.05 eV a cell above or below the first in 3 of 78 plain overlayers, and in 33 of 76 rebuilt layers. Those 33 differed by a median 3% of the mean reaction energy (0.04 eV), and four by over 10%. On the same structures and one k-point, VASP differed from our DFT code by a mean 0.7% in both 173 reaction energies (0.01 eV) and 100 removal energies (0.03 eV).", "lowest_structure_in_r²SCAN+rVV10": "The added atoms lie on the surface, and break none of its back bonds.", "reaction_energies_eV (negative is downhill)": [{"reaction": "OH(surface) + HF(g) → F(surface) + H₂O(g)", "mean_from_the_starting_surface": {"r²SCAN+rVV10": -0.23, "RPBE": -0.27, "rev-vdW-DF2": -0.18, "HSE06": -0.22}, "methods_on_its_sign": "they agree", "mean_from_3_to_7_in_the_cell": {"r²SCAN+rVV10": -0.24, "RPBE": -0.28, "rev-vdW-DF2": -0.2, "HSE06": -0.23}}, {"reaction": "OH(surface) + 1/2 F₂(g) → F(surface) + 1/2 O₂(g) + 1/2 H₂(g)", "mean_from_the_starting_surface": {"r²SCAN+rVV10": -0.56, "RPBE": -0.61, "rev-vdW-DF2": -0.47, "HSE06": -0.51}, "methods_on_its_sign": "they agree"}], "taking_off_an_atom": {"about": "The energy to take one atom of the surface into the gas, alone or with ligands from within 5 Å. PET-MAD-S ranked up to 12 unlike atoms that have enough within that reach, mostly with only their own and the nearest others, and DFT relaxed what the easiest of those left behind. That had no further search, so each value is an upper bound on its reaction's energy in this cell. A lone atom was taken from a modified site. Bonds and moves are net changes, since a like atom can drop into the hole. Only these products were tried.", "from_this_surface": [{"leaves_as": "SiF₄(g)", "its_unpaired_electrons_in_r²SCAN+rVV10": 0, "energy_eV": {"r²SCAN+rVV10": 5.33, "RPBE": 3.63, "rev-vdW-DF2": 4.68, "HSE06": 4.72}, "methods_on_the_sign": "they agree", "bonds_cut": {"Si–O": 4, "Si–F": 4}, "net_bonds_gained_by_the_rest": {"Si–O": 4}, "its_ligands": "It had none of its 4 ligands, and took 4 from other atoms.", "atoms_tried": 8, "largest_move_of_the_rest_Å": 3.18}]}, "the_modified_layer": {"about": "All in r²SCAN+rVV10, as means over each group. For the surface's own atoms, two numbers are the values before and after the modification. Bonds are judged by distance. A back bond joins two of the starting surface's atoms, other than H and terminal groups, and counts as broken once it's 25% longer or another atom has gone into it. ICOHP (more negative for a stronger covalent bond, and not a bond energy) and the bond order ICOBI come from our DFT code's own, still provisional projection, and compare only between bonds of the same elements. Bader's charges are left out where their basins are in doubt. Löwdin's depend on the projection, and show only trends.", "added_atoms": [{"atoms": "7 F, bonded to 1 Si", "height_over_those_Å": 1.25, "Bader_charge_e": -0.86, "Löwdin_charge_e": -0.47, "F–Si": {"length_Å": 1.572, "ICOHP_eV": -9.17, "ICOBI": 0.68}}], "lowest_and_highest_added_atom_over_the_starting_top_Å": [-0.62, -0.01], "mean_distance_to_the_nearest_like_added_atom_Å": {"F": 2.89}, "the_surface's_atoms": [{"atoms": "7 Si, bonded to 1 F of the added atoms", "rise_Å": -0.12, "Bader_charge_e": [3.35, 3.37], "change_of_Löwdin_charge_e": 0.09, "back_bonds_an_atom": {"before": 3.0, "kept": 3.0}, "kept_back_bonds": {"to": "O", "length_Å": [1.617, 1.609], "ICOHP_eV": [-9.03, -9.14], "ICOBI": [0.752, 0.764]}}], "broken_back_bonds_in_the_cell": 0}, "levels_eV": {"about": "The edges are the highest filled and lowest empty levels on the mesh, from the vacuum over the top face. The whole slab's are often states of its untreated back, so the upper half's take only levels with a third or more of their weight above about the starting slab's middle, and can jump by 1 eV or more as a level crosses that share. They are a thin slab's, which may be surface states, and aren't the bulk's ionisation energy or electron affinity.", "edges": {"r²SCAN+rVV10": {"before": {"whole_slab": [-8.49, -2.05], "upper_half": [-8.49, -2.05]}, "after": {"whole_slab": [-8.72, -2.44], "upper_half": [-8.72, -1.77]}}, "HSE06": {"before": {"whole_slab": [-9.4, -1.85], "upper_half": [-9.4, -1.43]}, "after": {"whole_slab": [-9.66, -2.29], "upper_half": [-9.66, -1.62]}}}, "rise_of_the_vacuum_level_over_the_held_atoms'_potential": {"r²SCAN+rVV10": 0.45, "RPBE": 0.43, "rev-vdW-DF2": 0.43, "HSE06": 0.47}}, "other_structures": {"others_that_r²SCAN+rVV10_relaxed_to_within_0.01_to_0.2_eV_a_cell": 4, "some_with_other_sites_or_bonds (which needn't be the next lowest)": [{"r²SCAN+rVV10_energy_above_this_one_eV_a_cell": 0.53, "added_atoms": "7 F bonded to 1 Si. Broken bonds of the surface's own: 1."}]}, "structure": {"about": "Relaxed in r²SCAN+rVV10, in Cartesian Å, and without its 65 deepest atoms.", "cell": [[11.121, 0.0, 0.0], [0.937, 11.766, 0.0], [0.0, 0.0, 29.0]], "added": ["F 9.95 1.28 11.01", "F 1.42 5.97 10.99", "F 5.67 3.61 10.99", "F 8.26 8.36 10.95", "F 11.74 8.62 10.43", "F 9.23 3.87 10.43", "F 4.97 6.24 10.39"], "others": ["H 4.98 10.94 11.50", "O 4.14 10.77 11.06", "H 7.75 10.15 10.79", "H 2.53 0.68 10.76", "O 2.25 1.58 10.57", "O 7.38 11.01 10.57", "O 9.50 6.36 9.85", "O 0.98 11.10 9.82", "O 5.30 8.73 9.80", "O 6.90 1.69 9.80", "O 2.66 4.03 9.80", "Si 4.26 9.96 9.65", "Si 10.11 0.54 9.64", "Si 1.63 5.24 9.62", "Si 5.85 2.88 9.61", "Si 8.49 7.57 9.59", "Si 7.11 0.15 9.39", "Si 2.85 2.48 9.39", "Si 1.23 9.59 9.36", "Si 9.76 4.85 9.33", "Si 5.50 7.22 9.29", "O 2.82 9.36 9.25", "O 9.64 11.67 9.20", "O 4.44 2.26 9.13", "O 11.33 4.66 9.10", "O 7.08 6.99 9.07", "O 9.10 8.65 8.56", "O 2.21 6.32 8.56", "O 6.42 3.95 8.54", "O 10.66 1.58 8.53", "O 4.76 10.98 8.51", "O 2.09 2.20 7.98", "O 7.31 11.61 7.98", "O 8.96 4.57 7.96", "O 11.62 9.27 7.95", "O 4.72 6.93 7.92", "Si 0.69 1.65 7.40", "Si 7.55 4.00 7.39", "Si 10.21 8.71 7.39", "Si 5.92 11.06 7.38", "Si 3.30 6.36 7.38"]}, "run_times": ["r²SCAN+rVV10 relaxation of the starting surface in our DFT code, with other functionals' single points (120 atoms): 678 s on 16 vCPUs (Intel Xeon).", "r²SCAN+rVV10 relaxations of a gas in our DFT code, with other functionals' single points, 6 runs (2 to 5 atoms): 29 to 1,851 s each on 8 vCPUs (AMD EPYC).", "r²SCAN+rVV10 relaxations with the treatment undone, in our DFT code (120 atoms): 637 s on 16 vCPUs (AMD EPYC 9755).", "HSE06 single points in our DFT code, from r²SCAN+rVV10's states, 2 runs (113 to 120 atoms): 42 to 45 s each on one H100.", "basin hopping on the learned potentials PET-MAD-XS and PET-MAD-S (1.6), 2 runs (113 atoms): 1,604 to 2,069 s each on 16 vCPUs (AMD EPYC).", "r²SCAN+rVV10 relaxations of a coverage's candidates in our DFT code, with other functionals' single points (113 atoms): 1,781 s on 16 vCPUs (AMD EPYC).", "relaxations with a learned potential, and not DFT (113 atoms): 1 s on one shared H100.", "r²SCAN+rVV10 relaxations of the surfaces that products leave behind, in our DFT code, with other functionals' single points (108 atoms): 659 s on 16 vCPUs (AMD EPYC 9755)."]}